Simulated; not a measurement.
{"formula": "Ba2V3O9", "space_group": "P2_1", "property": "vacancy", "of": {"defect": "O vacancy", "charge": 0}, "method": {"name": "r²SCAN+U (U = 1 eV on V) supercell, relaxed in a fixed cell", "program": "dft"}, "notes": ["Only the neutral defect was calculated, though in a crystal with a gap a charged one may cost less.", "An element's sites are numbered in the order in which the structure lists them.", "The remaining notes are on the crystal's structure and ground state.", "r²SCAN+U can choose the wrong magnetic order, or give one to a crystal that really has none.", "A U can give moments to a compound with one d electron that really has none, as it does the metal SrVO₃, and VO₂, whose ions really pair."], "caution": "The crystal's structure or ground state is in some doubt; see the notes after the results.", "values": {"formation_energy_with_its_atom_put_in_its_element_eV": null, "element_as": null, "change_of_net_moment_muB": null}, "structure": {"cell": {"a": 8.344, "b": 5.884, "c": 9.366, "beta": 114.53}, "sites": [["Ba", "2a", 0.2045, 0, 0.0903], ["Ba", "2a", 0.2039, 0.5315, 0.7326], ["V", "2a", 0.0834, 0.5012, 0.3088], ["V", "2a", 0.4862, 0.5062, 0.183], ["V", "2a", 0.4771, 0.2289, 0.4909], ["O", "2a", 0.0095, 0.7384, 0.2003], ["O", "2a", 0.018, 0.2817, 0.1809], ["O", "2a", 0.0165, 0.9643, 0.5718], ["O", "2a", 0.2771, 0.5128, 0.0491], ["O", "2a", 0.3224, 0.5056, 0.425], ["O", "2a", 0.3397, 0.0113, 0.4253], ["O", "2a", 0.3788, 0.9902, 0.9074], ["O", "2a", 0.4818, 0.7605, 0.7019], ["O", "2a", 0.4738, 0.2537, 0.7018]], "relaxed_in": "r²SCAN+U (U = 1 eV on V)", "starting_structure": "a measured one from the Crystallography Open Database"}, "ground_state": {"method": "r²SCAN+U", "program": "dft", "energy_above_hull_meV_per_atom": 0, "magnetic_order": "antiferromagnetic"}, "notes_on_the_results": {"notes": ["Its energy isn't settled. Of the 49 atoms over 5.0 Å away, it moves 1 by more than the 0.5 Å that is allowed. The largest such move is O's 0.67 Å, so the supercell may be too small for it, or the crystal unstable. In a supercell of 84 atoms that repeats every 10.2 Å, the calculation gave 2.93 eV for the vacancy on O4, against O₂'s fitted energy. A lone vacancy's energy in this crystal may be very different, so nothing here counts as a value. A learned potential (PET-OMat) gave DFT its first guess.", "The remaining notes are on the crystal's structure and ground state.", "In rougher runs, whose k-points may differ, another magnetic order has nearly the lowest one's energy, and a gap in r²SCAN+U that is about 0.4 eV narrower."]}, "run_times": {"this_property": ["The learned potential PET-OMat, relaxations of a supercell with a vacancy (83 atoms, 9 defect positions): 7.5 min on 16 vCPUs (AMD EPYC).", "r²SCAN+U relaxation in a fixed cell, 36 runs (8 k-points, spin-polarised): from 3.2 min (83 atoms, 8 steps) to 12 min (83 atoms, 23 steps) on 16 vCPUs (AMD EPYC), summing to 4.0 h.", "r²SCAN+U single point, 5 runs (spin-polarised): from 25 s (28 atoms, 24 k-points) to 2.7 min (83 atoms, 18 k-points) on 16 vCPUs (AMD EPYC), summing to 8.2 min.", "Together these used 68 vCPU-hours.", "Its runs, timed or not, include those on the perfect crystal, but not any shared ones behind its element's energy."]}}